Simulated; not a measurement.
{"formula": "CsSr2OsO5", "space_group": "Immm", "property": "effective masses", "method": {"name": "r²SCAN without spin–orbit coupling or phonons, as the bare bands' conductivity masses, averaged over each edge's carriers at 300 K", "program": "The DFT code and BoltzTraP2 26.3.1", "known_error": "We have no test on magnets or on bands as narrow as its holes', whose masses depend strongly on the functional, and whose real carriers often hop as small polarons."}, "notes": ["A carrier's mass is the harmonic mean over directions.", "The distance to the next band is the least at one k-point, among the states within 0.1 eV of the edge.", "The masses are averaged over magnetic domains.", "Spin–orbit coupling on its heavy atoms can change the masses markedly.", "The moments are held in their order, which a real crystal may have lost at 300 K. Another order, even of nearly the same energy, can halve or double a heavy mass.", "The remaining notes are on the crystal's structure and ground state.", "With spin–orbit coupling a gap in r²SCAN is usually too narrow, so it needn't be nearer the real one than the gap without.", "The magnetic orders were compared without spin–orbit coupling, which is strong on Os, and can change which is lowest.", "r²SCAN can choose the wrong magnetic order, or give one to a crystal that really has none."], "caution": "Some of these results are doubtful; see the notes after them.", "values": {"electron_mass_mₑ": 2.1, "electron_masses_by_direction_mₑ": {"along a": 0.83, "along c": 7.3, "along b": 14}, "electron_density_of_states_mass_mₑ": 7.4, "effective_density_of_conduction_states_at_300_K_per_cm3": 5e+20, "distance_to_the_next_conduction_band_of_its_spin_eV": 0.0, "hole_mass_mₑ": 9.1, "hole_masses_by_direction_mₑ": {"along b": 5.8, "along a": 9.9, "along c": 18}, "hole_density_of_states_mass_mₑ": 9.0, "effective_density_of_valence_states_at_300_K_per_cm3": 6.7e+20, "distance_to_the_next_valence_band_of_its_spin_eV": 0.06}, "structure": {"cell": {"a": 3.939, "b": 6.403, "c": 11.328}, "sites": [["Cs", "2a", 0, 0, 0], ["Sr", "4j", 0.5, 0, 0.276], ["Os", "2c", 0.5, 0.5, 0], ["O", "2d", 0.5, 0, 0.5], ["O", "8l", 0, 0.2068, 0.3691]], "relaxed_in": "r²SCAN", "starting_structure": "a calculated one from the Alexandria database"}, "ground_state": {"method": "r²SCAN", "program": "dft", "energy_above_hull_meV_per_atom": 0, "magnetic_order": "antiferromagnetic"}, "notes_on_the_results": {"notes": ["The gap of these bands, 1.31 eV, is well under HSE06's, 2.57, so their edges may be other states than the real ones, or have other shapes.", "The magnetic cell is twice as large as the crystal's primitive cell. That folds the bands, so the next band can be the same one, brought from another wavevector.", "The remaining notes are on the crystal's structure and ground state.", "Without a U, the gap in r²SCAN of a compound with moments on an open d shell can be several times too narrow."]}, "run_times": {"this_property": ["r²SCAN single point with band energies, 5 runs (18 atoms, 150 k-points, spin-polarised): from 35 s (bands at 60 k-points) to 79 s (bands at 320 k-points) on 16 vCPUs (Intel Xeon), summing to 4.7 min.", "BoltzTraP2, band interpolation and Boltzmann transport (18 atoms, 12 bands, 584 irreducible k-points): 10 s on 4 vCPUs (AMD EPYC).", "Together these used 75 vCPU-minutes."]}}